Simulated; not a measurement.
{"formula": "Ge3Sb4O12", "space_group": "I-43d", "property": "surface energy and band edges", "of": {"face": "(2 1 1)", "terminations": ["half a plane of O, with SbO at 0.11 Å beneath it as cut", "half a plane of O, with Sb at 0.30 Å, O at 0.62 Å and O at 1.50 Å beneath it as cut"]}, "method": {"name": "r²SCAN on a slab", "program": "dft"}, "notes": ["The cut leaves half of one plane on each side, and a face that ends in a whole plane can have very different values.", "The slab's two sides differ, so its energy and stress are their means, and any pair of numbers is in the order of the terminations.", "The slab is bare and stoichiometric. A learned potential (PET-OMat) chose its cut.", "The values leave out spin–orbit coupling.", "The remaining notes are on the crystal's structure and ground state.", "The gap in r²SCAN is typically 20 to 30% too narrow, by our tests."], "caution": "Some of these results are doubtful; see the notes after them.", "structure": {"cell": {"a": 10.553}, "sites": [["Ge", "12a", 0.375, 0, 0.25], ["Sb", "16c", 0.0979, 0.0979, 0.0979], ["O", "48e", 0.0337, 0.1189, 0.6786]], "relaxed_in": "r²SCAN", "starting_structure": "a calculated one from the Materials Project", "slab": {"atoms": 190, "thickness_A": 21.5, "surface_cell": {"a": 9.14, "b": 14.92, "gamma": 90.0}}}, "values": {"mean_surface_energy_J_per_m2": null, "ionisation_energy_eV": null, "electron_affinity_eV": null}, "ground_state": {"method": "r²SCAN", "program": "dft", "energy_above_hull_meV_per_atom": 8, "magnetic_order": "none"}, "notes_on_the_results": {"notes": ["As cut, the slab has an electric field inside, from a polar cut or from charge that passes between its sides, and it wasn't relaxed. Another termination of this face needn't have one. Such a field tilts a slab's levels, and makes its energy depend on its thickness. So its figures are unreliable, and none is given as a value.", "The cut breaks 3.7 Sb–O (2.01 Å) and 0.7 Ge–O (1.75 Å) bonds per nm², besides 9.5 Sb–O (2.73 Å) contacts, for the two new faces together."], "on_the_method": {"known_error": "None applies, since it gives no value."}}, "run_times": {"this_property": ["The learned potential PET-OMat, first guess at the structure, which DFT may not use (38 atoms): 11 s on 4 vCPUs (AMD EPYC).", "The learned potential PET-OMat, screening and relaxations of candidate slabs, 6 runs: from 12 s (at most 128 atoms) to 10 min (at most 200 atoms, 5 faces) on 16 vCPUs, summing to 28 min.", "r²SCAN relaxation in a fixed cell (76 atoms, 4 k-points, cell with vacuum, 7 steps): 2.9 min on 4 vCPUs (Intel Xeon 6975P-C).", "r²SCAN single point (76 atoms, 9 k-points, cell with vacuum): 58 s on 16 vCPUs (AMD EPYC).", "r²SCAN single point (38 atoms, 36 k-points): 53 s on 4 vCPUs (AMD EPYC).", "r²SCAN relaxation in a fixed cell, 3 runs (4 k-points, cell with vacuum): from 93 s (114 atoms, 8 steps) to 2.5 min (76 atoms, 11 steps) on 16 vCPUs, summing to 6.0 min.", "r²SCAN single point, 13 runs: from 23 s (76 atoms, 4 k-points, cell with vacuum) to 26 min (190 atoms, 24 k-points, cell with vacuum) on 16 vCPUs, summing to 73 min.", "r²SCAN single point, 3 runs (38 atoms): from 55 s (32 k-points) to 66 s (36 k-points) on 4 vCPUs (Intel Xeon), summing to 3.1 min.", "r²SCAN single point, 2 runs (228 atoms, 24 k-points, cell with vacuum): 22 to 29 min each on 32 vCPUs (Intel Xeon).", "r²SCAN single point with band energies, 2 runs (114 atoms, cell with vacuum): 2.6 min (4 k-points, bands at 12 k-points) and 3.7 min (9 k-points, bands at 14 k-points) on 16 vCPUs (Intel Xeon).", "r²SCAN single point with band energies, 2 runs (38 atoms, bands at 1 k-point): 22 s (2×2×2 k-mesh) and 35 s (3×3×3 k-mesh) on 4 vCPUs (Intel Xeon).", "HSE06 single point with band energies (38 atoms, 2×2×2 k-mesh, bands at 2 k-points): 95 s on 16 vCPUs (Intel Xeon).", "HSE06 single point, 2 runs (76 atoms, 4 k-points, cell with vacuum): 3.8 to 7.3 min each on 16 vCPUs (Intel Xeon).", "Together these used 62 vCPU-hours.", "These runs were for 6 cuts of its faces together."]}}